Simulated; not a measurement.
{"formula": "Y5CuZn4", "space_group": "P4/mmm", "property": "relaxed structure and formation energy", "method": {"name": "r²SCAN", "program": "dft", "known_error": "On alloys and other crystals with few anions or none in our tests, it missed measured formation enthalpies by 0.05 eV per atom and volumes by 1.5% on average. Its competing phases and elements may have used any of our builds. Put on one zero, their energies agreed within 0.13 meV per atom in nine of ten, but about one magnetic run in fifty ended in another state."}, "notes": ["A learned potential took the relaxation's first steps, and DFT finished it. No distortion of lower symmetry was looked for, except any that an order of spins or orbitals brings, so the crystal may be unstable against one.", "The hull is built from a list of measured and predicted phases of these elements, in the same method. Most of those were relaxed by a learned potential and then loosely by DFT, which in a few left the potential's cell as it was.", "In our tests the cohesive energies of 22 transition metals missed by 0.4 eV per atom on average, and a compound carries its elements' errors in proportion.", "The states at the Fermi level are averaged over about 0.1 eV.", "A label such as Y1 counts that element's sites, in the structure's order.", "The formation energy is relative to hcp Y (ferromagnetic in r²SCAN, unlike the real metal; the moments lower that metal by about 40 meV per Y atom), fcc Cu and hcp Zn.", "Our list of phases has no other structure of this formula, so none was compared."], "values": {"formation_energy_eV_per_atom": -0.35, "energy_above_hull_meV_per_atom": 6, "cohesive_energy_eV_per_atom": 3.39, "band_gap_eV": 0.0, "states_at_fermi_level_per_eV_per_atom": 0.87, "unenhanced_sommerfeld_coefficient_mJ_per_K2_per_mol_of_atoms": 2.05, "density_g_per_cm3": 5.74, "volume_Å3_per_atom": 22.27, "magnetic_order": "none", "dimensions_of_bonding": 3, "is_polar": false, "nearest_neighbours_Å": {"Y–Cu": 3.03, "Y–Zn": 3.07}, "neighbours": {"Y1": "8 Zn at 3.08 Å and 6 Y (4 at 3.54 and 2 at 3.59 Å)", "Y2": "8 Zn (4 at 3.07 and 4 at 3.08 Å) and 6 Y (4 at 3.54 and 2 at 3.59 Å)", "Y3": "4 Cu at 3.03 Å, 4 Zn at 3.09 Å and 6 Y (1 at 3.40, 4 at 3.54 and 1 at 3.59 Å)", "Cu": "8 Y at 3.03 Å [cube]", "Zn1": "8 Y at 3.08 Å", "Zn2": "8 Y (4 at 3.07 and 4 at 3.09 Å)"}, "shortest_distances_of_other_pairs_Å": {"Cu–Zn": 3.52, "Cu–Cu": 3.54, "Zn–Zn": 3.54}, "lowest_mixture_of_other_formulas": [{"formula": "YZn", "space_group": "Pm-3m", "share_of_atoms": 0.8, "formation_energy_eV_per_atom": -0.385, "structure_is_from": "the Materials Project"}, {"formula": "YCu", "space_group": "Pnma", "share_of_atoms": 0.2, "formation_energy_eV_per_atom": -0.242, "structure_is_from": "the Materials Project"}], "energy_above_that_mixture_meV_per_atom": 6}, "structure": {"cell": {"a": 3.541, "c": 17.762}, "sites": [["Y", "1a", 0, 0, 0], ["Y", "2g", 0, 0, 0.202], ["Y", "2g", 0, 0, 0.4043], ["Cu", "1d", 0.5, 0.5, 0.5], ["Zn", "2h", 0.5, 0.5, 0.1012], ["Zn", "2h", 0.5, 0.5, 0.3019]], "relaxed_in": "r²SCAN", "before_relaxation": {"source": "a calculated one from the Alexandria database", "space_group": "P4/mmm", "cell": {"a": 3.561, "c": 17.822}, "sites": [["Y", "1a", 0, 0, 0], ["Y", "2g", 0, 0, 0.2018], ["Y", "2g", 0, 0, 0.4036], ["Cu", "1d", 0.5, 0.5, 0.5], ["Zn", "2h", 0.5, 0.5, 0.1011], ["Zn", "2h", 0.5, 0.5, 0.3013]]}}, "notes_on_the_results": {"notes": ["The relaxed crystal is itself among the listed phases, one from Alexandria.", "No lower state came from starting with parallel or opposed spins. The first, coarse run had moments, which died in the relaxation."]}, "run_times": {"relaxation_and_ground_state": ["The learned potential PET-MAD, first guess at the structure, which DFT may not use (10 atoms): 10 s on 4 vCPUs (AMD EPYC).", "r²SCAN single point, 9 runs (10 atoms): from 10 s (144 k-points, light settings) to 28 s (144 k-points, spin-polarised, light settings) on 4 vCPUs (AMD EPYC), summing to 2.9 min.", "r²SCAN single point, 4 runs (20 atoms, spin-polarised, light settings): from 10 s (81 k-points) to 26 s (98 k-points) on 16 vCPUs (AMD EPYC), summing to 65 s.", "r²SCAN relaxation, 3 runs (10 atoms, 4 steps): from 12 s (392 k-points) to 21 s (256 k-points, spin-polarised) on 16 vCPUs (AMD EPYC), summing to 54 s.", "r²SCAN single point with band energies (10 atoms, 256 k-points, bands at 130 k-points): 9 s on 16 vCPUs (AMD EPYC).", "Together these used 46 vCPU-minutes."]}}